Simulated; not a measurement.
{"formula": "CsTm2Cu3Se5", "space_group": "Cmcm", "property": "band gap", "method": {"name": "HSE06, without phonons or spin–orbit coupling", "program": "our DFT code", "known_error": "In our tests on 80 compounds of Cu or Ag, HSE06 missed the measured gap by 0.35 eV on average, and was usually too narrow."}, "notes": ["Real 4f levels can lie within the gap, and absorb light below it.", "Coordinates of k are in the reciprocal axes of the conventional cell.", "The remaining notes are on the crystal's structure and ground state.", "Tm is calculated as trivalent, with its 4f electrons held in the core, so their moment and levels are left out. Its PAW file is pslibrary's, regenerated with an added f projector that was set by agreement with VASP.", "Tm's empty 4f level may really lie below the conduction band, and narrow the gap."], "values": {"band_gap_eV": 2.15, "gap_type": "indirect", "valence_top_at": "Γ", "conduction_bottom_at": "zone-boundary point k = (0, 1, 0)", "least_direct_gap_eV": 2.25, "least_direct_gap_at": "zone-boundary point k = (0, 1, 0)"}, "structure": {"cell": {"a": 4.079, "b": 14.572, "c": 17.192}, "sites": [["Cs", "4c", 0, 0.0609, 0.25], ["Tm", "8f", 0, 0.1933, 0.5921], ["Cu", "4c", 0, 0.3446, 0.25], ["Cu", "8f", 0, 0.4186, 0.5322], ["Se", "4c", 0, 0.7626, 0.25], ["Se", "8f", 0, 0.169, 0.0688], ["Se", "8f", 0, 0.4366, 0.1122]], "relaxed_in": "r²SCAN", "starting_structure": "a measured one from the Crystallography Open Database"}, "ground_state": {"method": "r²SCAN", "program": "our DFT code", "energy_above_hull_meV_per_atom": 8, "band_gap_eV": 1.54, "magnetic_order_without_4f_moments": "none"}, "run_times": {"this_property": ["Our DFT code, HSE06 single point with band energies (22 atoms, 20 k-points, bands at 4 k-points): 6.7 min on 16 vCPUs (AMD EPYC)."]}}